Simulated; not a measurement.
{"formula": "CoAsP", "space_group": "Pmn2_1", "property": "relaxed structure and formation energy", "method": {"name": "r²SCAN", "program": "dft", "known_error": "On compounds other than oxides and halides in our tests, it missed measured formation enthalpies by 0.06 eV per atom and volumes by 1.6% on average. Its competing phases and elements may have used any of our builds. Put on one zero, their energies agreed within 0.13 meV per atom in nine of ten, but about one magnetic run in fifty ended in another state."}, "notes": ["A learned potential took the relaxation's first steps, and DFT finished it. No distortion of lower symmetry was looked for, except any that an order of spins or orbitals brings, so the crystal may be unstable against one.", "The hull is built from a list of measured and predicted phases of these elements, in the same method. Most of those were relaxed by a learned potential and then loosely by DFT, which in a few left the potential's cell as it was.", "In our tests the cohesive energies of 22 transition metals missed by 0.4 eV per atom on average, and a compound carries its elements' errors in proportion.", "The states at the Fermi level are averaged over about 0.1 eV.", "r²SCAN puts the magnetic metals Cr, Fe and Co too low in energy beside many of their compounds, so one that has been made can seem unstable, most of all where that element is among its competing phases. In our tests, the formation energies of CoSb, Co₂P, Zr₂Co, HfCo₂, FeGe, FeSi and Cr₃Si lay about 0.1 to 0.2 eV per atom above measured ones, but those of Pt's alloys with Cr or Fe (CrPt₃, FePt, FePt₃ and Fe₃Pt) lay about as far below."], "values": {"formation_energy_eV_per_atom": -0.359, "energy_above_hull_meV_per_atom": 55, "cohesive_energy_eV_per_atom": 4.02, "band_gap_eV": 0.0, "states_at_fermi_level_per_eV_per_atom": 0.27, "unenhanced_sommerfeld_coefficient_mJ_per_K2_per_mol_of_atoms": 0.63, "density_g_per_cm3": 6.45, "volume_Å3_per_atom": 14.13, "magnetic_order": "none", "dimensions_of_bonding": 3, "is_polar": true, "nearest_neighbours_Å": {"Co–P": 2.22, "Co–As": 2.34}, "neighbours": {"Co": "3 P (2 at 2.22 and 1 at 2.24 Å) and 3 As (1 at 2.34 and 2 at 2.38 Å) [CoP₃As₃ octahedron, angles 79 to 98°]", "As": "3 Co (1 at 2.34 and 2 at 2.38 Å) and 1 P at 2.35 Å", "P": "3 Co (2 at 2.22 and 1 at 2.24 Å) and 1 As at 2.35 Å"}, "shortest_distances_of_other_pairs_Å": {"Co–Co": 3.02}, "lowest_mixture_of_other_formulas": [{"formula": "CoAs3", "space_group": "Im-3", "share_of_atoms": 0.444, "formation_energy_eV_per_atom": -0.285, "structure_is_from": "the Materials Project"}, {"formula": "CoP2", "space_group": "P2_1/c", "share_of_atoms": 0.333, "formation_energy_eV_per_atom": -0.519, "structure_is_from": "the Materials Project"}, {"formula": "CoP", "space_group": "Pnma", "share_of_atoms": 0.222, "formation_energy_eV_per_atom": -0.505, "structure_is_from": "the Materials Project"}], "energy_above_that_mixture_meV_per_atom": 53}, "structure": {"cell": {"a": 3.02, "b": 4.929, "c": 5.697}, "sites": [["Co", "2a", 0, 0.2304, 0], ["As", "2a", 0, 0.4274, 0.373], ["P", "2a", 0, 0.0601, 0.6359]], "relaxed_in": "r²SCAN", "before_relaxation": {"source": "a calculated one from the Alexandria database", "space_group": "Pmn2_1", "cell": {"a": 3.036, "b": 4.96, "c": 5.73}, "sites": [["Co", "2a", 0, 0.2295, 0], ["As", "2a", 0, 0.428, 0.3727], ["P", "2a", 0, 0.0592, 0.6383]]}}, "notes_on_the_results": {"notes": ["Through its 3 P, Co shares corners with 6 Co (Co–P–Co 86 to 124°). That count leaves out As.", "The formation energy is relative to ferromagnetic fcc Co (lower in r²SCAN than its usual form), black As (not its usual form) and black P (measured enthalpies usually start from red P or else from white P, which lies higher).", "The crystal lies 55 meV per atom above another structure of this formula, one from Alexandria in space group P2_1/c. That structure has a formation energy of −0.413 eV per atom and 14.1 Å³ per atom, and is listed with 12 atoms in its primitive cell. On its own mesh of k-points, that structure's gap is 0.7 eV in r²SCAN (a full calculation, which looks between those k-points, may find it up to 1 eV narrower, or closed).", "No lower state came from starting with parallel or opposed spins."]}, "run_times": {"relaxation_and_ground_state": ["The learned potential PET-OMat, first guess at the structure, which DFT may not use (6 atoms): 7 s on 4 vCPUs (AMD EPYC).", "r²SCAN single point, 10 runs: from 10 s (6 atoms, 108 k-points, spin-polarised) to 36 s (12 atoms, 180 k-points, spin-polarised, light settings) on 4 vCPUs (Intel Xeon), summing to 3.7 min.", "r²SCAN single point, 2 runs (12 atoms, spin-polarised, light settings): 6 s (180 k-points) and 10 s (192 k-points) on 16 vCPUs.", "r²SCAN relaxation (6 atoms, 450 k-points, 7 steps): 20 s on 4 vCPUs (Intel Xeon).", "r²SCAN single point with band energies (6 atoms, 540 k-points, bands at 420 k-points): 14 s on 16 vCPUs (Intel Xeon).", "Together these used 25 vCPU-minutes."]}}